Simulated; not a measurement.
{"formula": "LaAlO3", "space_group": "R-3c", "property": "a dopant's or impurity's charge states, levels and formation energy", "of": {"defect": "interstitial P"}, "series": ["Guests between the atoms in LaAlO3 (R-3c)", "P between the atoms in different crystals"], "results": {"r²SCAN": {"method": {"name": "r²SCAN supercell at one k-point, searched from several starting structures in PBEsol, corrected for its size, and set against HSE06's band edges, with the energies of the states that are stable or nearly so from a larger supercell of 200 atoms", "program": "VASP 6.6.1 for the supercells and the alignment of the band edges, and our DFT code for the host's permittivities, gap in HSE06 and competing phases, with our own scripts for the search, the relaxations and the size correction", "known_error": "As it's run here, against 10 measured levels of interstitials (all in Si or Ge), this method was 0.08 eV off on average, or 7% of the gap (18% at worst), where guessing mid-gap is 27% off. Any that it didn't find in the gap (2) count as at its edge. That passed our mark. The tests of the method as it's run here weren't blind: the calculation, and our rules for which values count, were refined after results on those cases had been seen, though nothing was fitted to them. Formation energies were checked only for 8 interstitial 3d metals in Si, and were 0.43 eV (16%) from measured ones on average, and mostly too low.", "formation_energies": "They are VASP's, all lowered by 0.06 eV, which is our DFT code's difference from it on single points at a charge of +3, each with its own elements. That is because VASP's PAW files here are lighter."}, "values": {"host_band_gap_in_HSE06_eV": 5.32, "stable_charges": [5, 3, 1, -1], "transition_levels": [{"charges": "+5/+3", "above_valence_band_eV": 2.0, "below_conduction_band_eV": 3.32}, {"charges": "+3/+1", "above_valence_band_eV": 3.02, "below_conduction_band_eV": 2.3}, {"charges": "+1/-1", "above_valence_band_eV": 3.7, "below_conduction_band_eV": 1.62}], "formation_energy_with_fermi_level_at_valence_band_top_eV": {"+5": -5.25, "+4": -2.56, "+3": -1.24, "+2": 1.96, "+1": 4.79, "0": 9.13, "-1": 12.18}, "formation_energy_with_fermi_level_in_mid_gap_eV": 6.73, "growth_for_these_energies": {"favours_the_defect": "most", "chemical_potentials_from_elements_at_0_K_eV": {"P": -0.06}, "in_equilibrium_with": ["solid LaP₅ from the Materials Project", "solid Al₂O₃ from the Materials Project", "solid LaPO₄ from the Materials Project"]}, "capture_of_a_carrier": {"charge_before": 1, "captures": "hole", "zero_phonon_line_eV": 2.82, "relaxation_energy_eV": 0.99, "mean_phonon_energy_meV": 52, "huang_rhys_factor": 18.9, "classical_barrier_to_nonradiative_capture_eV": 0.86, "emission_peak_if_radiative_eV": 1.84, "emission_width_at_300_K_eV": 0.61}}, "bader_charges": {"method": "Bader's partition of r²SCAN's density in our DFT code, on VASP's structures and spins, in units of e. They are usually much smaller than formal charges.", "by_the_cell's_charge": {"+5": {"guest": 3.9, "nearest_neighbours": [{"element": "O", "count": 4, "mean_charge": -1.62, "in_the_perfect_crystal": -1.58}]}, "+3": {"guest": 2.38, "nearest_neighbours": [{"element": "O", "count": 3, "mean_charge": -1.61, "in_the_perfect_crystal": -1.58}]}, "+1": {"guest": 0.93, "nearest_neighbours": [{"element": "O", "count": 4, "mean_charge": -1.54, "in_the_perfect_crystal": -1.58}]}, "−1": {"guest": -0.4, "nearest_neighbours": [{"element": "O", "count": 1, "mean_charge": -1.56, "in_the_perfect_crystal": -1.58}]}}}, "second_code": {"method": "Our DFT code repeated the stable states in r²SCAN as single points on VASP's structures and spins, with its own PAW files and its own energies of the elements. It then searched each for a lower electronic state, with the spin free and the atoms held. The structures, the band edges, any change in a larger supercell and any hydrogen-like estimate are taken from the first calculation, so those aren't checked.", "levels_above_valence_band": {"(+5/+3)": {"VASP_eV": 2.0, "dft_eV": 2.04, "difference_as_percent_of_the_gap": 0.7}, "(+3/+1)": {"VASP_eV": 3.02, "dft_eV": 3.04, "difference_as_percent_of_the_gap": 0.6}, "(+1/−1)": {"VASP_eV": 3.7, "dft_eV": 3.7, "difference_as_percent_of_the_gap": 0.0}}, "formation_energy_from_the_elements_in_mid_gap": {"VASP_eV": 6.74, "dft_eV": 6.68, "difference_as_percent": -0.9}, "search_by_charge": {"+5": "It found no state more than 0.05 eV lower.", "+3": "It found no state more than 0.05 eV lower.", "+1": "It found no state more than 0.05 eV lower.", "−1": "It found no state more than 0.05 eV lower."}}, "g0w0": {"method": "Our DFT code ran G₀W₀ from r²SCAN, without spin–orbit coupling, on the host's own cell, with a k-mesh of 3×3×3, and on the defect's closed shells, with the supercell's 80 sites and one k-point. A closed shell's quasiparticle gives the level with the atoms held, and our own code corrects that for the cell's size, taking its charge as a point. VASP's energy of the relaxation that follows is added where an electron leaves, and subtracted where one arrives. A level that takes several electrons at once is the mean of its steps. These levels weren't converged in the cell's size or checked against measurements, and a d or f level can depend strongly on the functional from which G₀W₀ starts.", "host's_gap_eV": 5.89, "levels": {"(+3/+1)": {"r²SCAN's_level_as_percent_of_HSE06's_gap": 57, "G₀W₀'s_level_above_its_valence_band_eV": 3.31, "as_percent_of_its_gap": 56, "steps": [{"from_charge": 3, "to_charge": 2, "G₀W₀'s_level_with_the_atoms_held_eV": 5.66, "r²SCAN's_relaxation_energy_eV": 2.02, "change_in_a_larger_supercell_eV": 0.03}, {"from_charge": 1, "to_charge": 2, "G₀W₀'s_level_with_the_atoms_held_eV": 2.05, "r²SCAN's_relaxation_energy_eV": 0.99, "change_in_a_larger_supercell_eV": -0.08}]}}}}, "HSE06": {"method": {"name": "HSE06 supercell at one k-point, with the atoms relaxed from where r²SCAN left them after a search in PBEsol, and also from where the other hybrid did, and corrected for its size, with r²SCAN's changes of energy in a larger supercell of 200 atoms", "program": "Our DFT code, after the semilocal runs in VASP 6.6.1, with our own scripts for the search, the relaxations and the size correction", "known_error": "As it's run here, against 9 measured levels of interstitials (all in Si or Ge), this method was 0.13 eV off on average, or 12% of the gap (28% at worst), where guessing mid-gap is 26% off. Any that it didn't find in the gap (2) count as at its edge. That missed our pass mark, since it lacked over a fifth of the levels. It gave no value for 1 more. The tests of the method as it's run here weren't blind: the calculation, and our rules for which values count, were refined after results on those cases had been seen, though nothing was fitted to them."}, "values": {"host_band_gap_eV": 5.48, "stable_charges": [5, 3, 1, -1], "transition_levels": [{"charges": "+5/+3", "above_valence_band_eV": 2.14, "below_conduction_band_eV": 3.34}, {"charges": "+3/+1", "above_valence_band_eV": 3.09, "below_conduction_band_eV": 2.39}, {"charges": "+1/-1", "above_valence_band_eV": 3.74, "below_conduction_band_eV": 1.74}]}}, "DD-RSH-CAM": {"method": {"name": "DD-RSH-CAM supercell at one k-point, with the atoms relaxed from where r²SCAN left them after a search in PBEsol, and also from where the other hybrid did, and corrected for its size, with r²SCAN's changes of energy in a larger supercell of 200 atoms", "program": "Our DFT code, after the semilocal runs in VASP 6.6.1, with our own scripts for the search, the relaxations and the size correction", "known_error": "As it's run here, against 9 measured levels of interstitials (all in Si or Ge), this method was 0.23 eV off on average, or 20% of the gap (54% at worst), and mostly too high, where guessing mid-gap is 26% off. Any that it didn't find in the gap (2) count as at its edge. That missed our pass mark, since it lacked over a fifth of the levels. It gave no value for 1 more. The tests of the method as it's run here weren't blind: the calculation, and our rules for which values count, were refined after results on those cases had been seen, though nothing was fitted to them."}, "values": {"host_band_gap_eV": 6.42, "stable_charges": [5, 3, 1, -1], "transition_levels": [{"charges": "+5/+3", "above_valence_band_eV": 2.96, "below_conduction_band_eV": 3.46}, {"charges": "+3/+1", "above_valence_band_eV": 3.93, "below_conduction_band_eV": 2.48}, {"charges": "+1/-1", "above_valence_band_eV": 4.45, "below_conduction_band_eV": 1.97}]}}}, "agreement": "The functionals r²SCAN, HSE06 and DD-RSH-CAM agree that this defect can turn positive (a donor level) or negative (an acceptor level), and that it is stable at a charge of +5, +3, +1 and −1. A level counts here however deep it is, and needn't dope the crystal. Of the levels that can be compared, (+5/+3) differs most: r²SCAN, HSE06 and DD-RSH-CAM put it 38%, 39% and 46% of the way up their gaps, and differ by 8% of the gap. These results aren't independent: the hybrids start from r²SCAN's structures and spins, or from each other's, and try no other charge, and r²SCAN takes HSE06's band edges.", "formation_energy_from_the_elements_in_mid_gap": {"about": "The guest comes from its element at 0 K, and any atom that it replaces returns to its own, so no compound limits their chemical potentials. The Fermi level is in the middle of HSE06's gap, and each method has its own lowest charge there. The elements have r²SCAN's structures and magnetic orders in each method, but for weak moments and moves worth under 0.05 eV, and any change that r²SCAN found in a larger supercell is added in each. Unless it's noted otherwise, the r²SCAN and rev-vdW-DF2 values are VASP's, shifted by our DFT code's difference from it on single points in r²SCAN. The HSE06 value comes from the same code and supercells as its levels, with no dispersion forces. The rev-vdW-DF2 value comes from single points in VASP on r²SCAN's structures and spins, at each charge within 0.5 eV of the lowest in r²SCAN. HSE06's and rev-vdW-DF2's formation energies haven't been checked against measurements.", "r²SCAN": {"program": "VASP, shifted towards our DFT code", "charge": 3, "energy_eV": 6.68}, "HSE06": {"program": "our DFT code", "charge": 3, "energy_eV": 6.45, "by_charge_with_fermi_level_at_valence_band_top_eV": {"+5": -6.05, "+3": -1.77, "+1": 4.42, "−1": 11.9}}, "rev-vdW-DF2": {"program": "VASP, shifted towards our DFT code", "charge": 3, "energy_eV": 6.89}, "agreement": {"on_the_sign": "they agree", "spread_eV": 0.44, "spread_as_percent_of_the_mean_size": 7}}, "explaining_quantities": {"about": "These are for the first supercell, and the charges that came out stable, except those whose energy is only an estimate. Each functional relaxes from the last one's structure, and stops once it's predicted to gain under 8 meV more (16 in r²SCAN, after its first step), so distances may be a few hundredths of an Å off its own minimum, or still the last one's. One k-point can split bonds that should be equal, by as much as 6% for a soft centre in a narrow gap, and so a splitting of that size doesn't show a real distortion. A guest's move off its site may be false too. Orbitals are Kohn–Sham ones at the supercell's one k-point, which misses the band edges, and count from that functional's own valence-band top with no correction for the cell's charge, so they aren't transition levels. The nearest atoms needn't all be bonded.", "host_band_edges_on_r²SCAN's_structure_with_the_mean_potentials_aligned": {"r²SCAN": {"valence_band_top_eV": 0.0, "conduction_band_bottom_eV": 4.39}, "HSE06": {"valence_band_top_eV": -0.78, "conduction_band_bottom_eV": 4.54}}, "host_static_permittivity_in_r²SCAN_principal_values": [26.1, 26.1, 29.2], "r²SCAN": {"moments_and_shares": "within VASP's atomic spheres", "by_charge": {"+5": {"nearest_atoms_Å": {"O": [1.51, 1.51, 1.54, 1.56]}, "largest_move_of_a_host_atom_Å": 1.67, "the_cell's_moment_μB": 0, "highest_filled_orbital": {"eV": -0.17, "percent_on_the_guest": 0}, "lowest_empty_orbital": {"eV": 4.45, "percent_on_the_guest": 0}}, "+3": {"nearest_atoms_Å": {"O": [1.58, 1.58, 1.62], "Al": [2.29]}, "largest_move_of_a_host_atom_Å": 0.71, "the_cell's_moment_μB": 0, "highest_filled_orbital": {"eV": 0.32, "percent_on_the_guest": 25}, "lowest_empty_orbital": {"eV": 4.35, "percent_on_the_guest": 9}}, "+1": {"nearest_atoms_Å": {"O": [1.77, 1.92, 1.98, 2.16]}, "largest_move_of_a_host_atom_Å": 0.63, "the_cell's_moment_μB": 0, "highest_filled_orbital": {"eV": 2.0, "percent_on_the_guest": 35}, "lowest_empty_orbital": {"eV": 4.71, "percent_on_the_guest": 1}}, "-1": {"nearest_atoms_Å": {"O": [1.64, 2.36], "Al": [2.11, 2.37]}, "largest_move_of_a_host_atom_Å": 1.46, "the_cell's_moment_μB": 0, "highest_filled_orbital": {"eV": 1.99, "percent_on_the_guest": 34}, "lowest_empty_orbital": {"eV": 4.81, "percent_on_the_guest": 1}}}}, "HSE06": {"moments_and_shares": "Hirshfeld's and Voronoi's, in our DFT code", "by_charge": {"+5": {"nearest_atoms_Å": {"O": [1.51, 1.51, 1.54, 1.55]}, "largest_move_of_a_host_atom_Å": 1.66, "the_cell's_moment_μB": 0, "highest_filled_orbital": {"eV": -0.16, "percent_on_the_guest": 0}, "lowest_empty_orbital": {"eV": 5.65, "percent_on_the_guest": 1}}, "+3": {"nearest_atoms_Å": {"O": [1.57, 1.58, 1.61], "Al": [2.31]}, "largest_move_of_a_host_atom_Å": 0.71, "the_cell's_moment_μB": 0, "highest_filled_orbital": {"eV": 0.51, "percent_on_the_guest": 32}, "lowest_empty_orbital": {"eV": 5.51, "percent_on_the_guest": 12}}, "+1": {"nearest_atoms_Å": {"O": [1.73, 1.73, 2.24, 2.25]}, "largest_move_of_a_host_atom_Å": 0.64, "the_cell's_moment_μB": 0, "highest_filled_orbital": {"eV": 2.34, "percent_on_the_guest": 44}, "lowest_empty_orbital": {"eV": 5.83, "percent_on_the_guest": 2}}, "-1": {"nearest_atoms_Å": {"O": [1.64, 2.36], "Al": [2.11, 2.38]}, "largest_move_of_a_host_atom_Å": 1.47, "the_cell's_moment_μB": 0, "highest_filled_orbital": {"eV": 2.28, "percent_on_the_guest": 43}, "lowest_empty_orbital": {"eV": 5.95, "percent_on_the_guest": 3}}}}, "DD-RSH-CAM": {"moments_and_shares": "Hirshfeld's and Voronoi's, in our DFT code", "by_charge": {"+5": {"nearest_atoms_Å": {"O": [1.5, 1.5, 1.53, 1.54]}, "largest_move_of_a_host_atom_Å": 1.65, "the_cell's_moment_μB": 0, "highest_filled_orbital": {"eV": -0.19, "percent_on_the_guest": 0}, "lowest_empty_orbital": {"eV": 6.68, "percent_on_the_guest": 0}}, "+3": {"nearest_atoms_Å": {"O": [1.56, 1.56, 1.59], "Al": [2.3]}, "largest_move_of_a_host_atom_Å": 0.71, "the_cell's_moment_μB": 0, "highest_filled_orbital": {"eV": 0.73, "percent_on_the_guest": 36}, "lowest_empty_orbital": {"eV": 6.59, "percent_on_the_guest": 8}}, "+1": {"nearest_atoms_Å": {"O": [1.7, 1.7, 2.28, 2.31]}, "largest_move_of_a_host_atom_Å": 0.65, "the_cell's_moment_μB": 0, "highest_filled_orbital": {"eV": 2.7, "percent_on_the_guest": 45}, "lowest_empty_orbital": {"eV": 6.88, "percent_on_the_guest": 2}}, "-1": {"nearest_atoms_Å": {"O": [1.63, 2.36], "Al": [2.11, 2.39]}, "largest_move_of_a_host_atom_Å": 1.44, "the_cell's_moment_μB": 0, "highest_filled_orbital": {"eV": 2.61, "percent_on_the_guest": 48}, "lowest_empty_orbital": {"eV": 6.99, "percent_on_the_guest": 2}}}}}, "structure": {"host": {"relaxed_in": "r²SCAN", "relaxed_by": "our DFT code", "cell": {"a": 5.369, "c": 13.111}, "sites": [["La", "6a", 0, 0, 0.25], ["Al", "6b", 0, 0, 0], ["O", "18e", 0.47, 0, 0.25]], "starting_structure": "a measured one from the Crystallography Open Database"}, "defect_in_r²SCAN": {"supercell_vectors_Å": [[-5.369, 3.1, 8.74], [-5.369, -3.1, -8.74], [0.0, -6.199, 8.74]], "the_16_nearest_atoms_from_the_guest_by_charge_Å": {"+5": [["O", -1.09, 0.66, -0.81], ["O", 1.39, 0.42, -0.41], ["O", -0.14, -1.52, -0.21], ["O", -0.16, 0.47, 1.48], ["Al", -0.47, -1.39, 1.86], ["O", -2.07, -1.13, 1.37], ["O", 1.22, -1.58, 1.86], ["La", 0.01, 2.95, -0.64], ["La", -0.02, -0.43, -2.98], ["O", 1.13, 1.79, -2.6], ["Al", 2.67, 1.18, -1.7], ["La", 2.69, -2.03, -0.5], ["La", 2.73, 1.11, 1.74], ["Al", -2.77, 1.2, -1.74], ["La", -2.84, 1.13, 1.7], ["La", -2.84, -2.05, -0.61]], "+3": [["O", 0.4, -0.01, -1.52], ["O", 0.4, -1.43, 0.54], ["O", 1.25, 0.84, 0.6], ["Al", 2.18, -0.62, -0.36], ["La", -1.37, 1.65, 1.22], ["O", -2.38, 0.39, -1.34], ["O", -2.4, -1.14, 0.93], ["La", -1.18, -2.19, -1.48], ["Al", -1.12, 1.17, -2.45], ["O", -0.83, 2.56, -1.19], ["Al", -1.12, -1.97, 1.98], ["O", -0.83, -0.34, 2.93], ["O", 2.11, -2.04, -1.35], ["O", 3.1, 0.52, -1.25], ["O", 3.07, -1.05, 1.04], ["La", 1.68, 2.73, -1.38]], "+1": [["O", 1.35, -0.65, 0.95], ["O", 0.05, -1.46, -1.24], ["O", -0.18, 1.59, 1.17], ["O", -1.62, 0.85, -1.16], ["La", -1.88, -0.95, 1.39], ["La", 1.69, 1.11, -1.53], ["Al", 1.29, -2.34, -0.06], ["Al", 1.28, 0.88, 2.19], ["Al", -1.45, -0.7, -2.26], ["Al", -1.45, 2.4, -0.06], ["O", -0.18, -2.89, 1.04], ["O", -0.02, -0.09, 3.24], ["O", 0.02, 3.03, -1.15], ["O", 2.52, 1.77, 1.02], ["O", -2.69, -1.63, -1.11], ["O", -0.14, 0.22, -3.34]], "-1": [["O", 1.59, 0.24, -0.3], ["Al", -1.26, 1.02, -1.34], ["O", -2.35, 0.18, 0.04], ["Al", 1.89, -0.77, 1.22], ["La", -1.13, -2.4, 0.02], ["La", -1.09, 0.89, 2.27], ["O", 0.41, -1.64, 2.25], ["O", 1.56, 0.81, 2.2], ["O", -1.11, 2.63, -0.21], ["O", -1.41, -0.55, -2.46], ["O", 0.14, 1.64, -2.38], ["O", 1.85, -2.27, 0.09], ["La", 1.5, 2.52, 0.0], ["La", 1.62, -0.74, -2.34], ["O", 0.24, -2.83, -2.06], ["O", -2.39, -1.4, 2.22]]}}}, "notes": {"on all the methods": ["Charges from +5 to −3 were calculated, in a supercell of 80 atoms whose images lie 10.7 Å apart. There, at one mean-value k-point, away from Γ, VASP relaxed 109 defect structures with PBEsol, and then, with r²SCAN, the best at each charge that the defect held. A relaxation stops, often at its first step in the second functional, once it is predicted to gain under 4 meV more in the first or 8 meV in the second (16 after its first step), and that gain is counted. One that runs out of steps may have up to 50 meV left. The size correction (after Kumagai and Oba) uses a static permittivity of 26 to 29 by axis. Of the structures in PBEsol, 52 began from random places, at charges of +5, +3, +2, +1 and −1. Where PBEsol left other forms near the best there, the lowest few were relaxed in r²SCAN too. Last, 15 in PBEsol began from the best structure of a nearby charge. That stage, with its finds carried to nearby charges, lowered the first supercell's own state by 0.12 eV at +4 and 0.28 eV at +3. Since the first supercell's size can decide between close structures, four more of them, at charges of +5, +1 and −1, were relaxed in r²SCAN in a larger one too. For the charge +5 such a structure lies 0.21 eV (4% of HSE06's gap) below the earlier choice there, and 0.13 eV below it in the first supercell. It takes that one's place in both cells. A structure that was replaced didn't go on to the hybrids, in which it could be the lower.", "Only its likeliest places and some random ones were calculated, so a lower one may have been missed.", "A guest that takes a host atom's site, and leaves that atom between the others, can count as this defect too, but the search often misses such forms. The values aren't compared with those of the two as separate defects, which may cost less.", "Only the nearest neighbours are listed, so longer bonds may be left out.", "Every value leaves out spin–orbit coupling, which in r²SCAN hardly changes the host's gap.", "The host was relaxed with its symmetry kept. On a coarser k-mesh that both codes took, VASP's gap with the supercell's PAW files differs from our DFT code's in HSE06 by +0.005 eV (+0.1%), and in DD-RSH-CAM by +0.012 eV (+0.2%).", "DD-RSH-CAM's share of exact exchange comes from the electronic permittivity in r²SCAN, and wasn't made self-consistent. Fitted to the screening in the random-phase approximation on r²SCAN's bands, its inverse range is 1.53 Å⁻¹.", "The search can still miss a lower structure. In 91 settled defects of a random sample, twelve further random starting structures at each charge that they held lowered the least energy at some Fermi level by over 0.1 eV in 11, in r²SCAN's first supercell. The median of those falls was 0.4 eV (17% of the gap), and the largest 1.9 eV. Counting unstable charges too, 27 of 424 states fell by over 0.1 eV. This record's values include no such further random structures.", "At a charge of +4 and +3, the stage with random starts replaced the search's earlier state, for a gain of under 0.5 eV. That earlier state didn't go on to any larger supercell or hybrid, where it could be the lower. ", "To scale any error here, 0.1 eV is 1.9% of this crystal's gap in HSE06. The tests and other runs of ours that the methods' notes cite mostly used earlier builds of the programs."], "on r²SCAN": ["Aligned by the mean electrostatic potential, HSE06's valence-band top lies 0.78 eV below r²SCAN's, and its conduction-band bottom 0.14 eV above r²SCAN's, whose gap is 4.39 eV with the supercell's settings. Unless it is said below, a deep level stays put while those edges move, so its depth changes by that edge's shift.", "With r²SCAN, VASP also relaxed the states that are stable or nearly so in a larger supercell, of 200 atoms whose images lie 14.2 Å apart, and corrected them likewise. That changed their energies by +0.05 eV at +5, +0.06 eV at +4, −0.04 eV at +3, −0.01 eV at +2, −0.10 eV at +1, −0.30 eV at 0 and −0.39 eV at −1. The results include those changes, while the structures and the relaxation that follows a capture are the first cell's. Any other charge takes the change of the nearest one that was repeated, or of that one's earlier structure where the larger cell chose another. Counting from the valence-band top, and with the structures that the larger cell chose, the first cell alone gave (+5/+3) at 2.05 eV; (+3/+1) at 3.04 eV; (+1/−1) at 3.84 eV. A still larger cell might move (+1/−1) by up to as much again, either way.", "The level (+5/+3) takes more than one electron at once (negative U), and there the charge +4 lies 0.68 eV higher. The level (+3/+1) takes more than one electron at once (negative U), and there the charge +2 lies 0.19 eV higher. The level (+1/−1) takes more than one electron at once (negative U), and there the charge 0 lies 0.64 eV higher.", "At a charge of −1, it has 1 O at 1.64 Å, and one O atom has moved 1.5 Å away from it. At a charge of +1, it has 4 O at 1.77 to 2.16 Å. At a charge of +3, it has 3 O at 1.58 to 1.62 Å, and one La atom has moved 0.7 Å away from it. At a charge of +5, it has 4 O at 1.51 to 1.56 Å, and one Al atom has moved 1.7 Å away from it.", "From its element at 0 K, whatever else that would form, it costs 0.06 eV less.", "At a charge of +1 the defect can capture a hole from the valence-band top, which frees 2.82 eV. The atoms then move, by 2.7 amu^½ Å in mass-weighted distance, and give 0.99 eV to phonons, so the emission peaks at 1.84 eV. Of that relaxation, 0.34 eV is the correction for the cell's size, mostly for the ions' polarisation beyond it. The motion and its forces are only those within the cell. By the forces that set off that motion, the phonons' mean energy is 52 meV, and so the Huang–Rhys factor is 19. That makes the band 0.53 eV wide at half its height in the cold, and 0.61 eV at 300 K. The two states' parabolas cross 0.86 eV up, which is the classical barrier to capture without light. Any error in HSE06's gap passes into these energies. This capture is at the level (+2/+1), 2.82 eV above the valence-band top and 2.50 eV below the conduction-band bottom. That isn't among the levels above, since the state at a charge of +2 misses being stable by 0.19 eV where it comes nearest. In that state, with one unpaired electron and 57% of the atoms' spin on one P and one La, it has 4 O at 1.74 to 1.94 Å, and one La atom has moved 0.7 Å away from it. Stiff modes rule the phonons' mean energy, so the Huang–Rhys factor is a lower bound. The hole is taken from its band's edge, though by this method it first traps itself in this crystal, by 0.36 eV, which would lower the zero-phonon line by as much. In our tests of an earlier version of this method in GaN, emission peaks were 0.15 to 0.9 eV too low, or 4 to 26% of its gap.", "Much of the conduction-band bottom lies on La, whose 4f levels r²SCAN misplaces, so the defect's levels are less sure than usual. At a charge of +5 the correction for the cell's size is 2.7 eV. It takes the charge as a point, and hasn't been tested here at so high a charge, so what rests on that state is less sure than usual.", "With the Fermi level at the valence-band top, the formation energy is 24.95 eV at a charge of −3. By these runs that charge is never stable, and in a larger cell the defect may not keep it.", "O₂ is taken as no richer than at 1000 K and 1 bar, and all else is at 0 K. With the Fermi level less than 1.05 eV above the valence-band top its energy is below zero, so it would form until it had pushed the Fermi level back.", "The size correction reaches 2.7 eV in the first supercell, so the energy at a charge of +5 and +4 is less sure. HSE06 often makes so wide a gap too narrow, by a few tenths of an eV or, in the widest, by over 2 eV, so levels may lie further from one edge or both than is given, and one just inside the true gap may be missed. The edges' error also passes into the formation energies of charged states, and of those with a shallow or localised carrier.", "The chemical potentials rest on energies at 0 K in r²SCAN, by our DFT code, of the elements, the host and any competing phases, each relaxed within its symmetry and searched for lower magnetic states in small cells. Those phases were picked from lists of known and predicted crystals by earlier calculations and learned potentials' estimates, so one may have been missed. Unmeasured cells that seem to be only the host with a little of the guest weren't counted."], "on HSE06": ["Our DFT code then relaxed the perfect cell and ten of the defect's structures in HSE06, on the same lattice. The perfect cell's atoms moved by up to 0.03 Å, which gained 0.03 eV, and the defect's structures were given the same moves beforehand. The valence-band top and the gap of 5.48 eV are HSE06's by our DFT code for the crystal's own cell, whose atoms were relaxed likewise, but on a k-mesh and with its symmetry kept. That widened the gap by 0.16 eV.", "At each structure's end our DFT code searched for a lower electronic state, with the net spin free. The atoms were held in that search, so it can miss a state that is lower only once they have moved. For the states that count it found none more than 0.03 eV lower.", "At a charge of +1 the defect was also relaxed from the structure and spin that it has in DD-RSH-CAM, which gave the state that counts, whose gain on relaxing is from there.", "With r²SCAN, VASP also relaxed the states that are stable or nearly so in a larger supercell, of 200 atoms whose images lie 14.2 Å apart, and corrected them likewise. That changed their energies by +0.05 eV at +5, +0.06 eV at +4, −0.04 eV at +3, −0.01 eV at +2, −0.10 eV at +1, −0.30 eV at 0 and −0.39 eV at −1. HSE06 wasn't run in that cell, and its energies at those charges are given the same changes. A still larger cell might move a level by up to as much again, either way. Any other charge takes the change of the nearest one that was repeated, or of that one's earlier structure where the larger cell chose another.", "As the Fermi level rises through the gap, the defect's charge goes from +5 to +3, then +1, then −1. (+5/+3) lies 2.14 eV above the valence-band top and 3.34 eV below the conduction-band bottom. It takes more than one electron at once (negative U), and there the charge +4 lies 0.75 eV higher. (+3/+1) lies 3.09 eV above the valence-band top and 2.39 eV below the conduction-band bottom. It takes more than one electron at once (negative U), and there the charge +2 lies 0.42 eV higher. (+1/−1) lies 3.74 eV above the valence-band top and 1.74 eV below the conduction-band bottom. It takes more than one electron at once (negative U), and there the charge 0 lies 0.74 eV higher.", "Counting from the valence-band top, the study from r²SCAN's energies, in HSE06's gap of 5.32 eV on r²SCAN's structure, has (+5/+3) at 2.00 eV; (+3/+1) at 3.01 eV; (+1/−1) at 3.70 eV.", "At a charge of −1, it has 1 O at 1.64 Å, and one O atom has moved 1.5 Å away from it. At a charge of +1, it has 2 O at 1.73 Å. At a charge of +3, it has 3 O at 1.57 to 1.61 Å, and one La atom has moved 0.7 Å away from it. At a charge of +5, it has 4 O at 1.51 to 1.55 Å, and one Al atom has moved 1.7 Å away from it.", "The defect's own relaxation in HSE06 gained 0.03 eV at +5, 0.05 eV at +4, 0.04 eV at +3, 0.02 eV at +2, 0.03 eV at +1, 0.08 eV at 0, 0.03 eV at −1 and 0.02 eV at −3.", "The following capture's numbers are only for information, and aren't settled, since one of its two states isn't counted as stable. At a charge of +2 the defect can capture an electron from the conduction-band bottom, which frees 2.80 eV. The atoms then move, by 3.1 amu^½ Å in mass-weighted distance, and give 1.53 eV to phonons, so the emission peaks at 1.28 eV. Of that relaxation, 0.40 eV is the correction for the cell's size, mostly for the ions' polarisation beyond it. The motion and its forces are only those within the cell. By the forces that set off that motion, the phonons' mean energy is 61 meV, and so the Huang–Rhys factor is 25. That makes the band 0.72 eV wide at half its height in the cold, and 0.79 eV at 300 K. The two states' parabolas cross 0.27 eV up, which is the classical barrier to capture without light. Any error in HSE06's gap passes into these energies. This capture is at the level (+2/+1), 2.68 eV above the valence-band top and 2.80 eV below the conduction-band bottom. That isn't among the levels above, since the state at a charge of +2 misses being stable by 0.42 eV where it comes nearest. In that state, with one unpaired electron and 55% of the atoms' spin on one P and one La, it has 4 O at 1.74 to 1.93 Å, and one La atom has moved 0.8 Å away from it.", "Much of the conduction-band bottom lies on La, whose 4f levels r²SCAN misplaces, so the defect's levels are less sure than usual. At a charge of +5 the correction for the cell's size is 1.4 eV. It takes the charge as a point, and hasn't been tested here at so high a charge, so what rests on that state is less sure than usual.", "HSE06 often makes so wide a gap too narrow, by a few tenths of an eV or, in the widest, by over 2 eV, so levels may lie further from one edge or both than is given, and one just inside the true gap may be missed."], "on DD-RSH-CAM": ["Our DFT code then relaxed the perfect cell and ten of the defect's structures in DD-RSH-CAM, on the same lattice. The perfect cell's atoms moved by up to 0.02 Å, which gained 0.02 eV, and the defect's structures were given the same moves beforehand. The valence-band top and the gap of 6.42 eV are DD-RSH-CAM's by our DFT code for the crystal's own cell, whose atoms were relaxed likewise, but on a k-mesh and with its symmetry kept. That widened the gap by 0.10 eV. DD-RSH-CAM's share of exact exchange falls from 100% at short range to 23% at long range, which is the inverse of the crystal's electronic permittivity, and is half way between at 0.3 Å.", "At each structure's end our DFT code searched for a lower electronic state, with the net spin free. The atoms were held in that search, so it can miss a state that is lower only once they have moved. For the states that count it found none more than 0.03 eV lower.", "At a charge of +1 the defect was also relaxed from the structure and spin that it has in HSE06, which gave no clearly lower state that it holds tightly.", "With r²SCAN, VASP also relaxed the states that are stable or nearly so in a larger supercell, of 200 atoms whose images lie 14.2 Å apart, and corrected them likewise. That changed their energies by +0.05 eV at +5, +0.06 eV at +4, −0.04 eV at +3, −0.01 eV at +2, −0.10 eV at +1, −0.30 eV at 0 and −0.39 eV at −1. DD-RSH-CAM wasn't run in that cell, and its energies at those charges are given the same changes. A still larger cell might move a level by up to as much again, either way. Any other charge takes the change of the nearest one that was repeated, or of that one's earlier structure where the larger cell chose another.", "As the Fermi level rises through the gap, the defect's charge goes from +5 to +3, then +1, then −1. (+5/+3) lies 2.96 eV above the valence-band top and 3.46 eV below the conduction-band bottom. It takes more than one electron at once (negative U), and there the charge +4 lies 0.80 eV higher. (+3/+1) lies 3.93 eV above the valence-band top and 2.48 eV below the conduction-band bottom. It takes more than one electron at once (negative U), and there the charge +2 lies 0.56 eV higher. (+1/−1) lies 4.45 eV above the valence-band top and 1.97 eV below the conduction-band bottom. It takes more than one electron at once (negative U), and there the charge 0 lies 0.72 eV higher.", "Counting from the valence-band top, the study from r²SCAN's energies, in HSE06's gap of 5.3 eV, has (+5/+3) at 2.00 eV; (+3/+1) at 3.01 eV; (+1/−1) at 3.70 eV. That puts (+5/+3) 3.32 eV, (+3/+1) 2.30 eV and (+1/−1) 1.62 eV below HSE06's conduction-band bottom.", "At a charge of −1, it has 1 O at 1.63 Å, and one O atom has moved 1.4 Å away from it. At a charge of +1, it has 2 O at 1.70 Å. At a charge of +3, it has 3 O at 1.56 to 1.59 Å, and one La atom has moved 0.7 Å away from it. At a charge of +5, it has 4 O at 1.50 to 1.54 Å, and one Al atom has moved 1.6 Å away from it.", "The defect's own relaxation in DD-RSH-CAM gained 0.09 eV at +5, 0.08 eV at +4, 0.08 eV at +3, 0.04 eV at +2, 0.14 eV at +1, 0.11 eV at 0, 0.04 eV at −1 and 0.04 eV at −3.", "Much of the conduction-band bottom lies on La, whose 4f levels r²SCAN misplaces, so the defect's levels are less sure than usual. At a charge of +5 the correction for the cell's size is 1.4 eV. It takes the charge as a point, and hasn't been tested here at so high a charge, so what rests on that state is less sure than usual.", "In our tests on oxides of Zn, Cd or main-group metals, DD-RSH-CAM's gap was usually wider than the measured one, in nine of them by 0.7 eV on average. So this gap may be too wide, and levels may lie nearer one edge or both than is given."]}, "run_times": ["HSE06 single point, with a search for lower states, in our DFT code, 2 runs (80 to 81 atoms): 240 to 289 s each on 8 vCPUs (AMD EPYC, Intel Xeon).", "HSE06 relaxation, with a search for lower states, in our DFT code, 11 runs (80 to 81 atoms): 300 to 5,422 s each on 8 vCPUs (AMD EPYC, Intel Xeon).", "HSE06 band edges of the host in our DFT code (10 atoms): 9 s on 16 vCPUs (AMD EPYC).", "HSE06 relaxation of the host's own cell in our DFT code (10 atoms): 35 s on 8 vCPUs (Intel Xeon).", "HSE06 band edges of the host in our DFT code (10 atoms): 36 s on 8 vCPUs (Intel Xeon).", "DD-RSH-CAM single point, with a search for lower states, in our DFT code (80 atoms): 349 s on 8 vCPUs (AMD EPYC).", "DD-RSH-CAM relaxation, with a search for lower states, in our DFT code, 11 runs (80 to 81 atoms): 354 to 4,520 s each on 8 vCPUs (AMD EPYC, Intel Xeon).", "DD-RSH-CAM band edges of the host in our DFT code (10 atoms): 19 s on 16 vCPUs (AMD EPYC).", "DD-RSH-CAM relaxation of the host's own cell in our DFT code (10 atoms): 54 s on 8 vCPUs (Intel Xeon).", "DD-RSH-CAM band edges of the host in our DFT code (10 atoms): 38 s on 8 vCPUs (AMD EPYC).", "HSE06 single point of a reference in our DFT code (4 atoms): 20 s on 8 vCPUs (AMD EPYC).", "r²SCAN single point, with a search for lower states, in our DFT code, 5 runs (80 to 81 atoms): 42 to 158 s each on 8 vCPUs (AMD EPYC, Intel Xeon).", "r²SCAN single point of a reference in our DFT code (4 atoms): 3 s on 8 vCPUs (AMD EPYC).", "G₀W₀ of the host in our DFT code (10 atoms): 23 s on 16 vCPUs (Intel Xeon).", "G₀W₀ of a doped supercell in our DFT code, 2 runs (81 atoms): 251 to 481 s each on 16 vCPUs (AMD EPYC, Intel Xeon)."]}